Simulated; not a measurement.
{"formula": "TlHCO2", "space_group": "Pnna", "property": "lattice thermal conductivity", "of": {"temperature_K": 600}, "method": {"name": "the phonons' Boltzmann equation with three-phonon, four-phonon and isotope scattering, and wave-like tunnelling between branches, on forces from r²SCAN", "program": "The DFT code, phono3py 4.13 and FourPhonon 1.3, with our own scripts for the force constants", "known_error": "In our tests near 300 K, some in PBEsol, crystals that were too anharmonic for this method or had imaginary modes came out at 0.3 to 4 times the measured value."}, "notes": ["The crystal is taken as perfectly ordered, and any mixing of its elements on one kind of site, as in a solid solution, would usually lower the conductivity, and greatly if their masses differ widely.", "Wavevectors q are in the reciprocal axes of the conventional cell.", "The vibrations are calculated without spin–orbit coupling, which can shift them with such heavy atoms.", "The remaining notes are on the crystal's structure and ground state.", "The gap in r²SCAN is typically 20 to 30% too narrow, by our tests.", "With spin–orbit coupling a gap in r²SCAN is usually too narrow, so it needn't be nearer the real one than the gap without."], "caution": "Some of these results are doubtful; see the notes after them.", "structure": {"cell": {"a": 6.759, "b": 7.926, "c": 5.814}, "sites": [["Tl", "4c", 0.25, 0, 0.2364], ["H", "4d", 0.6659, 0.25, 0.25], ["C", "4d", 0.8296, 0.25, 0.25], ["O", "8e", 0.0842, 0.6702, 0.592]], "relaxed_in": "r²SCAN", "starting_structure": "a calculated one from the Materials Project"}, "values": {"conductivity_W_per_m_K": null}, "ground_state": {"method": "r²SCAN", "program": "dft", "energy_above_hull_meV_per_atom": 106, "magnetic_order": "none"}, "notes_on_the_results": {"notes": ["The conductivity isn't settled, since at 600 K the calculated widths of its phonons are on average 90.0% of their frequencies, counting none as over 100%, and we trust this perturbation theory only up to 8%. Without four-phonon scattering, whose calculated rates are unsure once they are so high, the mean width would be 16.5%. The fitted force constants give no imaginary phonon.", "The solution itself came to 2.23 W/(m K), as a mean over directions. That and the figures below may be far off, and count as no values. In our tests, crystals that were too anharmonic mostly came out at 0.4 to 0.9 times their measured conductivities, but CuI at 4 times. The force constants were fitted to the forces in 70 randomly displaced supercells, with Born charges found by perturbation theory with r²SCAN.", "By direction, the solution came to 2.72 W/(m K) along a, 1.34 along b and 2.63 along c.", "The heat capacity is 2.05 MJ/(m³ K). In displacements as large as classical thermal motion's, the cubic forces are 22% of the harmonic ones. The strongest bonds set that figure, which says little of a loosely held atom. Over all the modes, most of which carry little heat, the phonons' widths are on average 90.0% of their frequencies, and would be 16.5% without four-phonon scattering. Four-phonon collisions make 94% of the scattering of those that carry the heat.", "Half of the heat is carried by phonons below 16 cm⁻¹, and nine tenths below 100, in a spectrum that reaches 2935 and whose widest gap runs from 1627 to 2930. Half is carried by free paths of over 0.19 nm, in modes that hold 0.61% of the heat capacity. Half is carried by phonons that are faster than 1.2 km/s, and half by those that live longer than 0.18 ps. These medians follow whichever modes still carry the heat, so more scattering can raise them. Those figures are of the mean over directions. In the worst one, half of the heat is carried by modes that hold 0.21% of the heat capacity, and the carriers' velocities have a median component that way of 1.0 km/s, and their lifetimes a median of 0.19 ps. In the best, those are 0.29%, 0.94 km/s and 0.21 ps.", "By frequency, in steps of 25 cm⁻¹ from zero, the shares of the heat are 62, 22, 4, 1, 2, 2, 0, 0, 0 and 1%, with 5% above 250. By branch, counted from the lowest at each wavevector, the first 6 carry 17, 32, 16, 6, 7 and 3%, and the other 54 together 19%.", "These are the 8 modes with the largest shares of the heat on this mesh of 315 wavevectors, each with its number of equivalent wavevectors, its frequency, speed and lifetime, and their joint share: branch 2 at q = (0, 1/5, 0), ×2, 15 cm⁻¹, 1.8 km/s, 1.2 ps, 9.9%; branch 2 at q = (1/7, 1/5, 0), ×4, 17 cm⁻¹, 1.5 km/s, 0.64 ps, 6.2%; branch 2 at q = (1/7, 1/5, 1/9), ×8, 15 cm⁻¹, 1.3 km/s, 0.41 ps, 4.8%; branch 3 at q = (0, 0, 1/9), ×2, 12 cm⁻¹, 1.9 km/s, 0.67 ps, 4.3%; branch 3 at q = (1/7, 0, 1/9), ×4, 16 cm⁻¹, 1.4 km/s, 0.30 ps, 2.2%; branch 3 at q = (1/7, 0, 0), ×2, 14 cm⁻¹, 1.8 km/s, 0.32 ps, 2.1%; branch 2 at q = (0, 1/5, 1/9), ×4, 9 cm⁻¹, 0.94 km/s, 0.55 ps, 2.0%; branch 1 at q = (0, 1/5, 1/9), ×4, 8 cm⁻¹, 1.6 km/s, 0.18 ps, 1.9%. The modes nearest Γ also stand for the longer waves that the mesh misses, so their shares, and those of the lowest frequencies, depend on the mesh. The four-phonon rates are sampled at random, so the lifetime and share of a mode that is scattered mostly that way can be far off.", "It would be 11% higher without four-phonon scattering, the same with one isotope of each element, and the same by relaxation times, which treat every collision as resisting the flow. Tunnelling between modes gives 100% of it, or 2.2 W/(m K), which is left out of the shares of the heat above. In grains of 100 nm, whose walls scatter every phonon, it is 2.23 W/(m K), or 100% as much. That includes 2.2 W/(m K) of tunnelling, which was calculated again with the walls' scattering added to the modes' widths. Of the heat in those grains, tunnelling aside, half is carried below 16 cm⁻¹ and nine tenths below 100, and the lowest three branches carry 65%. With tunnelling, the conductivity within such a grain is 2.72 W/(m K) along a, 1.34 along b and 2.63 along c. Tunnelling isn't calculated again for the mean values without four-phonon scattering and with one isotope of each element, but is held at 2.2 W/(m K).", "By the fitted force constants, the lowest optical mode at Γ is 23 cm⁻¹, moving the atoms mostly along a, with 95% of its kinetic energy on Tl; and the lowest mode of the waves that double the cell, at q = (1/2, 0, 0), is 15 cm⁻¹, with 90% of its kinetic energy on Tl. Under 40 cm⁻¹ the fit can be off by tens of cm⁻¹, and can hide a weak instability. A mode can be low because its atoms are heavy, so these shares needn't show which atom is held most loosely.", "At 600 K its phonons are strongly damped. Heat then also shifts their frequencies, which is left out, and can change the value by a third or more. The widths and the four-phonon share may be too high, and the conductivity too low, since the crystal has stiff bonds, with phonons up to 2935 cm⁻¹, and where such bonds swing, as in a molecular ion, this method can overstate four-phonon scattering. Hydrogen's zero-point motion is large, and its effect on the force constants is left out. In our test, r²SCAN gave LiH 1.5 times its measured conductivity, and NaH 3 times a pressed pellet's.", "A separate calculation of its harmonic spectrum, by frozen waves, found no imaginary mode at its own wavevectors.", "The remaining notes are on the crystal's structure and ground state.", "The crystal's relaxation began in space group Pna2_1 with 20 atoms in the primitive cell, and ended within 0.03 Å of the higher symmetry of space group Pnna."]}, "run_times": {"this_property": ["Drawing of randomly displaced supercells: 3 s on 4 vCPUs (AMD EPYC).", "r²SCAN single point, 62 runs: from 6 s (100 atoms, 2 k-points) to 24 s (100 atoms, 2×2×2 k-mesh) on 16 vCPUs (AMD EPYC), summing to 11 min.", "r²SCAN single point, 12 runs: from 13 s (60 atoms, 4 k-points) to 19 s (80 atoms, 2 k-points) on 4 vCPUs (AMD EPYC), summing to 3.3 min.", "r²SCAN DFPT permittivity and Born charges with their ground state (20 atoms, 36 k-points, further k-points of its own for the field's response): 21 s on 16 vCPUs (AMD EPYC).", "phono3py and FourPhonon, phonon Boltzmann transport with three-phonon scattering and randomly sampled four-phonon processes, after a fit of force constants to given forces (20 atoms, 315 three-phonon q-points): 4.1 min on 16 vCPUs (Intel Xeon).", "Together these used 4.4 vCPU-hours."]}}